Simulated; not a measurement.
{"title": "GeH₂(g) → GeH₂*, at the two atoms of one dimer (bare Si and bare Si) on Si(001)-2×1", "sort": "addition to dangling bonds", "process": "epitaxy on Si from the vapour, or its doping, pretreatment or contamination", "equation": "GeH₂(g) → GeH₂*", "surface": "Si(001)-2×1: rows of dimers, eight to a cell. It is clean. The site is the two atoms of one dimer (Si and Si), which are bare. In the equation, * marks a group on the surface.", "molecules": ["germylene"], "series": [{"series": "addition to dangling bonds, as the reaction changes (crystal: Si; face: (001)-2×1; cover of the other sites: none; at the two atoms of one dimer (bare Si and bare Si))", "what_changes": "the reaction", "here": "GeH₂(g) → GeH₂*"}, {"series": "addition to dangling bonds, as the crystal changes (reaction: GeH₂(g) → GeH₂*; face: (001)-2×1; cover of the other sites: none; site: the two atoms of one dimer)", "what_changes": "the crystal", "here": "Si, at the two atoms of one dimer (bare Si and bare Si)"}, {"series": "addition to dangling bonds, as the face changes (reaction: GeH₂(g) → GeH₂*; crystal: Si; cover of the other sites: none)", "what_changes": "the face", "here": "(001)-2×1, at the two atoms of one dimer (bare Si and bare Si)"}, {"series": "addition to dangling bonds, as the cover of the other sites changes (reaction: GeH₂(g) → GeH₂*; crystal: Si; face: (001)-2×1; at the two atoms of one dimer (bare Si and bare Si))", "what_changes": "the cover of the other sites", "here": "none"}, {"series": "addition to dangling bonds, as the site changes (reaction: GeH₂(g) → GeH₂*; crystal: Si; face: (001)-2×1; cover of the other sites: none)", "what_changes": "the site", "here": "at the two atoms of one dimer (bare Si and bare Si)"}, {"series": "addition to dangling bonds, as the site's atoms change (reaction: GeH₂(g) → GeH₂*; crystal: Si; face: (001)-2×1; cover of the other sites: none; site: the two atoms of one dimer)", "what_changes": "the site's atoms", "here": "at the two atoms of one dimer (bare Si and bare Si)"}], "method": {"slab": "The slab has 7 atomic layers, and was built at the bulk's r²SCAN+rVV10 lattice constants. Its lowest two layers are held, as is the underside's ending of H. The top's reconstruction and cover were chosen, and weren't tested against others. For this record DFT relaxed all but the 64 held atoms of the slab's 144 (Si₁₁₂H₃₂), in a periodic cell of 15.37 by 15.37 Å at 90° (2.36 nm²) that is 25 Å high.", "dft": "Plane-wave PAW DFT in our DFT code, with a cutoff of 510 eV (around which the plane waves fade out), the single k-point (0.25, 0.25), Gaussian smearing of 0.02 eV and a dipole correction. Each gas is one molecule in a box, at the same cutoff. Structures were converged on r²SCAN+rVV10's own forces, to 0.03 eV/Å unless a doubt says otherwise, by our optimiser, in which a learned potential only chooses the next point. Each energy is then a single point with a search for lower electronic states, magnetic ones included. The values in HSE06-D3(BJ), rev-vdW-DF2 and RPBE are such single points on r²SCAN+rVV10's structures, and not those methods' own minima or saddles. RPBE has no dispersion term, so can put a state that dispersion binds, as it does a large adsorbed molecule, far too high.", "search": "Paths were searched with the potential PET-MAD (PET-MAD-S 1.6, learned from r²SCAN without spin), with D3(BJ) added. From 1 choice of reacting atoms it relaxed 80 poses with the bonds half made, tried to climb from 12 of them to saddles, and drove the bonds from 10 other starts, and found 10 paths, repeats included. One of the lowest paths was then tried in DFT. A lower path, or another reaction altogether, may exist. Any barrier between the gas and the path's start wasn't searched for in DFT.", "zero_point_terms": "They are harmonic, from the vibrations of 9 atoms at and around the reacting bonds, with all the others held. Each is for r²SCAN+rVV10's own states, and needn't suit a method whose value is between others."}, "known_errors": ["This sort of step missed our check against measurements. Against the measured activation energy of acetylene's sticking on Si(001), with zero-point terms added and the lowest of our mechanisms, r²SCAN+rVV10 was 0.50 eV too low (311% of its size). On the same structures the error was 0.48 eV (302%) in HSE06-D3(BJ), 0.41 eV (255%) in rev-vdW-DF2, 0.01 eV (6%) in RPBE. An apparent activation energy of sticking is only a rough measure of the saddle's energy from the gas.", "In 94 random steps of this kind, a second search with two to four times the tries found a path more than 0.1 eV lower, or one with no barrier, in 6, where barriers averaged 1.0 eV. Six slower ones hadn't ended, and neither search can find a mechanism that wasn't among its routes.", "On our structures, mostly of non-metals, VASP's single points repeated 133 of r²SCAN+rVV10's barriers to 0.008 eV on average (1% of their mean size), and 159 reaction energies to 0.012 eV (1%). A finer k-mesh moved such values by under 0.01 eV on average (under 1%), and by 0.17 eV at most.", "Energies are electronic ones, extrapolated to no smearing, with no zero-point, thermal or entropy terms and no spin–orbit coupling. They hold for this slab and coverage, and the slab's size wasn't varied for this case."], "reacting_bonds": {"site_and_mechanism": "the Ge atom bridges the two sites", "bonds_to_form": ["Ge145–Si11", "Ge145–Si12"]}, "outcome": "No barrier was found along this path. DFT followed it downhill to the reacted state. It starts 0.38 eV below the reactants apart, with the gas's nearest atom 3.8 Å from one of the surface's.", "values": [{"quantity": "barrier from the path's start to its end", "definition": "No saddle was found, in r²SCAN+rVV10. The other methods didn't test that.", "eV": {"r²SCAN+rVV10": 0.0}}, {"quantity": "reaction energy", "definition": "The energy of the path's end less that of the reactants apart. It's negative where the step releases energy. The product is the minimum in which this path ends, and may not be the lowest.", "eV": {"r²SCAN+rVV10": -3.11, "HSE06-D3(BJ)": -3.03, "rev-vdW-DF2": -2.65, "RPBE": -2.27}, "agreement": "The slab's 3 methods with dispersion agree on the sign, and span 0.46 eV, or 15% of r²SCAN+rVV10's value. RPBE, without dispersion, has the same sign as r²SCAN+rVV10.", "zero_point_term_to_add_eV": {"r²SCAN+rVV10": 0.15}}], "notes": ["HSE06-D3(BJ)'s values are less sure, since the program warned of the surface before the step and the path's end (dispersion reference change)."], "states": {"about": "All of these are r²SCAN+rVV10's, unless a key names another method. An atom's number is its place in the cell, and a bonded neighbour is any atom within about 1.3 times the sum of the covalent radii, which at a saddle can be a mere contact. Energies count from the surface before the step, with any arriving gas far away. Stiff vibrations are the harmonic ones above 1300 cm⁻¹, of the atoms around the reacting bonds alone. Bader's charges are left out where their basins were doubtful, and on a slab with covalent bonds between like atoms, where their signs can mislead. Löwdin's are on another scale, and are too positive by the electrons that their orbitals miss, as their mean shows. A slab's gap and edges are those of the whole thin slab at its k-points, surface states and underside included, so they aren't the material's own. Those points omit Γ, so they can overstate even the slab's gap, and serve only to compare states. Where a molecule has no bound empty level, its LUMO is a state of its box. The dipole is the whole cell's, and is positive where its positive end is on top.", "in_order": [{"state": "the surface before the step", "is": "a minimum", "bonded_neighbours_Å": {"Si11": "Si12 2.34, Si23 2.39, Si27 2.39", "Si12": "Si24 2.33, Si28 2.33, Si11 2.34"}, "loewdin_charges_e": {"Si11": -0.12, "Si12": 0.24, "mean of all atoms": 0.04}, "gap_eV": {"r²SCAN+rVV10": 0.58, "HSE06-D3(BJ)": 0.96}, "band_edges_from_the_vacuum_eV": {"r²SCAN+rVV10": {"highest_filled": -5.34, "lowest_empty": -4.76}, "HSE06-D3(BJ)": {"highest_filled": -5.51, "lowest_empty": -4.55}}, "dipole_e_Å": -0.33}, {"state": "the arriving gas", "is": "a molecule of GeH₂", "stiff_vibrations_per_cm": [1905, 1916], "bonded_neighbours_Å": {"Ge145": "H146 1.59, H147 1.59"}, "loewdin_charges_e": {"Ge145": 0.25, "mean of all atoms": 0.04}, "homo_lumo_gap_eV": {"r²SCAN+rVV10": 2.47, "HSE06-D3(BJ)": 3.18}}, {"state": "the path's start", "is": "no minimum, but the point from which DFT's free relaxation began, as the potential's search placed it", "energy_eV": -0.38, "lengths_Å": {"Ge145–Si11": 3.79, "Ge145–Si12": 4.23}}, {"state": "the path's end", "is": "a minimum", "energy_eV": -3.11, "lengths_Å": {"Ge145–Si11": 2.38, "Ge145–Si12": 2.38}, "stiff_vibrations_per_cm": [2111, 2142], "bonded_neighbours_Å": {"Si11": "Si23 2.34, Si27 2.34, Si12 2.41, Ge145 2.38", "Si12": "Si28 2.35, Si24 2.35, Si11 2.41, Ge145 2.38", "Ge145": "H147 1.52, H146 1.52, Si12 2.38, Si11 2.38"}, "loewdin_charges_e": {"Si11": 0.01, "Si12": 0.02, "Ge145": 0.2, "mean of all atoms": 0.04}, "gap_eV": {"r²SCAN+rVV10": 0.63, "HSE06-D3(BJ)": 1.01}, "dipole_e_Å": -0.15}]}, "structures": {"about": "Positions in Å of the reacting groups and the atoms that hold them, with the vacuum along +z. The slab is periodic in its plane, so two bonded atoms may be printed a cell apart. The minima and saddles are r²SCAN+rVV10's.", "the path's start": "Si11 8.38 7.67 15.35; Si12 10.61 7.69 14.61; Si23 7.80 5.87 13.86; Si24 11.44 5.66 13.82; Si27 7.80 9.48 13.87; Si28 11.45 9.72 13.83; Ge145 9.98 7.58 18.79; H146 9.38 6.15 19.14; H147 8.81 8.34 19.53", "the path's end": "Si11 8.46 7.69 14.92; Si12 10.88 7.69 14.87; Si23 7.79 5.77 13.76; Si24 11.42 5.67 13.80; Si27 7.79 9.61 13.76; Si28 11.42 9.71 13.80; Ge145 9.71 7.68 16.94; H146 9.67 6.40 17.77; H147 9.66 8.94 17.79"}, "run_times": ["relaxations with the learned potential PET-MAD and D3(BJ) (144 atoms): 34 s on 8 vCPUs (AMD EPYC).", "r²SCAN+rVV10 relaxation in our DFT code, with the learned potential PET-MAD choosing the steps, 2 runs (144 atoms): 44 to 51 s each on 16 vCPUs (AMD EPYC).", "r²SCAN+rVV10 single point in our DFT code, with a search for lower electronic states, 4 runs (144 to 147 atoms): 110 to 241 s each on 16 vCPUs (AMD EPYC).", "search for the step's paths with the learned potential PET-MAD and D3(BJ) (147 atoms): 785 s on 16 vCPUs (Intel Xeon).", "r²SCAN+rVV10 relaxation of a molecule in our DFT code, with the learned potential PET-MAD choosing the steps (3 atoms): 18 s on 8 vCPUs (AMD EPYC).", "r²SCAN+rVV10 single point of a molecule in our DFT code, with a search for lower electronic states (3 atoms): 21 s on 8 vCPUs (AMD EPYC).", "r²SCAN+rVV10 search for saddles and their ends in our DFT code, with the learned potential PET-MAD choosing the steps (147 atoms): 220 s on 16 vCPUs (AMD EPYC).", "rev-vdW-DF2 single point of a molecule in our DFT code, with a search for lower electronic states (3 atoms): 18 s on 8 vCPUs (AMD EPYC).", "RPBE single point of a molecule in our DFT code, with a search for lower electronic states (3 atoms): 14 s on 8 vCPUs (AMD EPYC).", "HSE06-D3(BJ) single point of a molecule in our DFT code, with a search for lower electronic states (3 atoms): 18 s on 8 vCPUs (AMD EPYC).", "rev-vdW-DF2 single point in our DFT code, with a search for lower electronic states, 2 runs (144 to 147 atoms): 54 to 88 s each on 16 vCPUs (AMD EPYC).", "RPBE single point in our DFT code, with a search for lower electronic states, 2 runs (144 to 147 atoms): 43 to 92 s each on 16 vCPUs (AMD EPYC, Intel Xeon).", "HSE06-D3(BJ) single point in our DFT code, with a search for lower electronic states, 2 runs (144 to 147 atoms): 20 to 22 s each on one H200.", "r²SCAN+rVV10 force constants by finite differences in our DFT code, 2 runs (144 to 147 atoms): 332 to 996 s each on 16 vCPUs (AMD EPYC).", "r²SCAN+rVV10 force constants by finite differences in our DFT code (3 atoms): 59 s on 8 vCPUs (Intel Xeon)."]}